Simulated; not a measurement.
{"formula": "Cs2Cu2ZrTe4", "space_group": "C222", "property": "refractive index and optical absorption", "method": {"name": "r²SCAN+rVV10 by independent particles, moved to HSE06's gap, without excitons, local fields, phonons or spin–orbit coupling", "program": "dft", "known_error": "In our tests on 54 crystals with direct gaps over 1.2 eV, it missed the refractive index measured below the gap by 3% on average, while Abbe numbers were about a quarter too high, and absorption near the edge was often only half the measured."}, "notes": ["If p, d or f levels of Te form a band edge, spin–orbit coupling mixes them, which can shrink the spread between polarisations.", "The onsets share the error of HSE06's gap. In our tests on nine compounds of Cu with an early transition metal, HSE06 was usually too wide, by 0.3 eV on average, and in two such oxides of Ag it was within 0.25.", "Coordinates of k are in the reciprocal axes of the conventional cell.", "The remaining notes are on the crystal's structure and ground state.", "r²SCAN+rVV10 puts Cu's and Ag's filled d levels too high, so such a compound's gap is typically 0.6 to 1.1 eV too narrow, and can close."], "structure": {"cell": {"a": 6.232, "b": 15.326, "c": 6.235}, "sites": [["Cs", "4k", 0.25, 0.25, 0.2493], ["Cu", "2a", 0, 0, 0], ["Cu", "2c", 0.5, 0, 0.5], ["Zr", "2b", 0, 0.5, 0], ["Te", "8l", 0.2406, 0.0973, 0.7407]], "relaxed_in": "r²SCAN+rVV10", "starting_structure": "a calculated one, made by putting other elements into a structure from the Materials Project or the Crystallography Open Database and relaxing it with the learned potential PET-OMat"}, "values": {"refractive_index_at_long_wavelengths": 2.57, "electronic_permittivity": 6.58, "refractive_index_at_589_nm": 2.91, "refractive_index_at_589_nm_by_polarisation": {"along a": 2.99, "along b": 2.77, "along c": 2.97}, "birefringence_at_long_wavelengths": 0.142, "birefringence_at_589_nm": 0.227, "abbe_number": null, "onset_of_direct_absorption_at_1_per_μm_eV": 2.33, "onset_above_band_gap_eV": 0.43, "onset_of_direct_absorption_at_10_per_μm_eV": 2.79, "direct_absorption_at_589_nm_per_μm": 0, "efficiency_of_an_ideal_solar_cell_0.5_μm_thick_by_direct_absorption_percent": 12.2}, "ground_state": {"method": "r²SCAN+rVV10", "program": "dft", "energy_above_hull_meV_per_atom": 0, "magnetic_order": "none"}, "notes_on_the_results": {"notes": ["Every transition is moved up by 0.54 eV, which makes the least direct gap 2.31 eV, as in HSE06. The band gap in HSE06 is 1.90 eV, and without phonons nothing is absorbed between the two.", "The transition across r²SCAN+rVV10's least direct gap, at the zone-boundary point k = (0, 1, 0), is allowed: its Kane energy 2|p|²/m is 1.44 eV, as a mean over polarisations (2.2 along a, 0.00 along b and 2.1 along c). That is summed over the 2 transitions within about 0.03 eV of the lowest.", "Some polarisation reaches 1 per μm at 2.32 eV, and at 2.45 eV all of them do, a spread of 0.13 eV. By axis, it is first reached at 2.32 eV along a, 2.45 eV along b and 2.33 eV along c.", "Up to 9 eV, the mean ε₂, smoothed by 0.1 eV, has peaks of 8.9 at 3.3 eV, 7.6 at 4.0 eV, 7.7 at 5.5 eV and 7.3 at 7.1 eV.", "The mean index rises by 0.3778 from 656 to 486 nm, for an Abbe number of 5.1, which doesn't count, since the crystal absorbs at or near those wavelengths.", "Sunlight (AM1.5G) offers 16.9 mA/cm² above the band gap of 1.90 eV, of which a film 500 nm thick on a mirror, with no reflection at its front, absorbs 8.4 by direct transitions. With only the radiative loss of a perfect absorber with that gap, a film's efficiency would be 12.2%. With so indirect a gap a real film also absorbs with a phonon's help, as silicon does, and could be far more efficient."]}, "run_times": {"this_property": ["HSE06 single point with band energies (9 atoms, 75 k-points, bands at 6 k-points): 71 s on 16 vCPUs (Intel Xeon).", "r²SCAN+rVV10 single point with independent-particle optics (9 atoms, 75 k-points, 123 bands, k·p interpolation between the k-points): 85 s on 4 vCPUs (Intel Xeon).", "r²SCAN+rVV10 single point with independent-particle optics (9 atoms, 75 k-points, 1 k-point for the optics, 24 empty bands): 63 s on 4 vCPUs (Intel Xeon).", "Together these used 29 vCPU-minutes."]}}